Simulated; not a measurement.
{"formula": "Zn2VO3(PO4)", "space_group": "Cm", "property": "surface energy and band edges", "of": {"face": "(1 1 1)", "terminations": ["O, with O at 1.14 Å beneath it as cut", "O, with ZnO at 1.38 Å beneath it as cut"]}, "method": {"name": "r²SCAN on a slab", "program": "dft"}, "notes": ["The cut isn't flat, but goes round some atoms.", "The cut breaks 15.0 Zn–O (1.97 to 2.20 Å) and 2.5 V–O (2.34 Å) bonds per nm², for the two new faces together.", "The slab's two sides differ, so its energy and stress are their means, and any pair of numbers is in the order of the terminations.", "The slab is bare and stoichiometric. A learned potential (PET-OMat) chose its cut.", "The remaining notes are on the crystal's structure and ground state.", "In our tests on thirteen oxides of pentavalent V, the gap in r²SCAN was from 13% narrower than the measured one to 30% wider, and more often wider."], "caution": "Some of these results are doubtful; see the notes after them.", "values": {"mean_surface_energy_J_per_m2": null, "ionisation_energy_eV": null, "electron_affinity_eV": null}, "structure": {"cell": {"a": 6.43, "b": 8.359, "c": 4.78, "beta": 104.33}, "sites": [["Zn", "4b", 0, 0.1913, 0], ["V", "2a", 0.2612, 0, 0.596], ["P", "2a", 0.7231, 0, 0.4063], ["O", "2a", 0.1135, 0, 0.2444], ["O", "2a", 0.5249, 0, 0.5378], ["O", "2a", 0.9164, 0, 0.6752], ["O", "4b", 0.221, 0.3487, 0.2261], ["O", "4b", 0.2645, 0.1706, 0.7902]], "relaxed_in": "r²SCAN", "starting_structure": "a calculated one from the Open Quantum Materials Database", "slab": {"atoms": 66, "thickness_A": 18.6, "surface_cell": {"a": 5.27, "b": 7.63, "gamma": 85.3}}}, "ground_state": {"method": "r²SCAN", "program": "dft", "energy_above_hull_meV_per_atom": 6, "magnetic_order": "none"}, "notes_on_the_results": {"notes": ["As cut, the slab has an electric field inside, from a polar cut or from charge that passes between its sides, and it wasn't relaxed. Another termination of this face needn't have one. Such a field tilts a slab's levels, and makes its energy depend on its thickness. So its figures are unreliable, and none is given as a value."], "on_the_method": {"known_error": "None applies, since it gives no value."}}, "run_times": {"this_property": ["The learned potential PET-OMat, first guess at the structure, which DFT may not use (11 atoms): 9 s on 4 vCPUs (Intel Xeon).", "The learned potential PET-OMat, screening and relaxations of candidate slabs, 5 runs (at most 128 atoms): from 82 s (1 face) to 7.3 min (14 faces) on 16 vCPUs (Intel Xeon), summing to 15 min.", "r²SCAN single point, 12 runs: from 14 s (33 atoms, 20 k-points, cell with vacuum) to 6.0 min (99 atoms, 54 k-points, cell with vacuum) on 16 vCPUs (AMD EPYC), summing to 17 min.", "r²SCAN single point, 6 runs: from 11 s (11 atoms, 96 k-points) to 21 s (33 atoms, 6 k-points, cell with vacuum) on 4 vCPUs (AMD EPYC), summing to 95 s.", "r²SCAN relaxation in a fixed cell, 2 runs (12 k-points, cell with vacuum, 6 steps): 17 s (33 atoms) and 27 s (55 atoms) on 16 vCPUs (AMD EPYC).", "r²SCAN single point with band energies (55 atoms, 20 k-points, bands at 29 k-points, cell with vacuum): 46 s on 16 vCPUs (AMD EPYC).", "r²SCAN single point with band energies, 2 runs (11 atoms, bands at 1 k-point): 8 s (80 k-points) and 9 s (75 k-points) on 4 vCPUs (AMD EPYC).", "HSE06 single point with band energies (11 atoms, 80 k-points, bands at 3 k-points): 20 s on 16 vCPUs (AMD EPYC).", "HSE06 single point (33 atoms, 6 k-points, cell with vacuum): 26 s on 16 vCPUs (AMD EPYC).", "Together these used 9.3 vCPU-hours.", "These runs were for 5 cuts of its faces together."]}}